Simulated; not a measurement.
{"formula": "LiYUSe4", "space_group": "Imma", "property": "magnetic ground state among collinear orders", "method": {"name": "r²SCAN+rVV10", "program": "dft", "known_error": "On compounds of Ce, Yb and the actinides in our tests, it told rightly whether a magnet has a net moment or is an antiferromagnet in 29 of 41, and gave moments to 30 of 43 that have no magnetic order. Its competing phases and elements may have used any of our builds. Put on one zero, their energies agreed within 0.13 meV per atom in nine of ten, but about one magnetic run in fifty ended in another state."}, "notes": ["The moments are spins alone, and a site's is that within a sphere whose radius is about 0.4 of its atom's shortest bond.", "A label such as Se1 counts that element's sites, in the structure's order.", "The values with spin–orbit coupling rest on a further run, with no atom moved and the spins started along c. All the others leave it out. A small change in an actinide's spin doesn't show that the coupling matters little.", "A partly filled 5f shell has several states in r²SCAN, and a calculation can end in one that is up to 0.1 eV per atom above the lowest, with another gap and another ranking of the magnetic orders.", "The moments on uranium are the spins alone, without the orbital moment, which opposes the spin and is usually as large or larger. The real moments on uranium, and their order, may be quite different, or they may vanish.", "r²SCAN puts the filled 5f levels of uranium too high and the empty ones too low, so the real gap may be much wider than r²SCAN's.", "The ground state's band edges weren't searched for again with spin–orbit coupling, so its gap with that may be too wide. The ground state's two gaps alone don't show whether spin–orbit coupling has inverted the bands.", "With spin–orbit coupling a gap in r²SCAN+rVV10 is usually too narrow, unless the bands are inverted, so it needn't be nearer the real one than the gap without."], "caution": "Some of these results are doubtful; see the notes after them.", "values": {"magnetic_order": "antiferromagnetic", "kind_of_order_is_decided_in_this_method": true, "net_moment_μB_per_formula_unit": 0.0, "site_moments_μB": {"U": [2.01, -2.01], "Se1": [0.03, -0.03], "Se2": [0.04, -0.04]}, "with_spin_orbit": {"sizes_of_spin_moments_μB": {"U": 1.88}}, "without_it_on_the_same_k_points": {"sizes_of_spin_moments_μB": {"U": 2.01}}, "list_of_orders": [{"order": "the ground state's order (spins opposed in none of the U–U pairs at 4.19 Å and half at 7.07 Å)", "energy_meV_per_magnetic_atom": -2.6}, {"order": "parallel spins", "energy_meV_per_magnetic_atom": 0}, {"order": "spins opposed in half of the U–U pairs at 4.19 Å and half at 7.07 Å", "energy_meV_per_magnetic_atom": 3.4}, {"order": "spins opposed in none of the U–U pairs at 4.19 Å and all at 7.07 Å", "energy_meV_per_magnetic_atom": 7.1}, {"order": "spins opposed in all of the U–U pairs at 4.19 Å and half at 7.07 Å", "energy_meV_per_magnetic_atom": 8.4}]}, "structure": {"cell": {"a": 8.144, "b": 8.416, "c": 11.551}, "sites": [["Li", "4e", 0, 0.25, 0.6335], ["Y", "4c", 0.25, 0.25, 0.25], ["U", "4a", 0, 0, 0], ["Se", "8h", 0, 0.0128, 0.244], ["Se", "8i", 0.2378, 0.25, 0.0026]], "relaxed_in": "r²SCAN+rVV10", "starting_structure": "a calculated one from the Alexandria database"}, "ground_state": {"method": "r²SCAN+rVV10", "program": "dft", "energy_above_hull_meV_per_atom": 33}, "notes_on_the_results": {"notes": ["By their coarse meshes of k-points, the list's energies can be several meV off.", "Spins are parallel out to 4.21 Å, and opposed in half of the U–U pairs at 7.07 Å and in all at 8.14 Å. The spins form alternating (101) layers, 6.7 Å apart.", "This is the lowest state found from nine collinear starts. The list's distances and energies, per U, are from rougher runs with fewer k-points, on the structure relaxed from parallel spins. With the two compared states relaxed and with the full k-points, this state lies 4.3 meV per U below parallel spins. The list leaves out further states, from +27 up. In the list, the state at 0 is a metal."]}}